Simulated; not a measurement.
{"formula": "LiCaUBr6", "space_group": "P-31c", "property": "effective masses", "method": {"name": "r²SCAN+U without spin–orbit coupling or phonons, as the bare bands' conductivity masses, averaged over each edge's carriers at 300 K", "program": "The DFT code and BoltzTraP2 26.3.1"}, "notes": ["A carrier's mass is the harmonic mean over directions.", "The distance to the next band is the least at one k-point, among the states within 0.1 eV of the edge.", "A density-of-states mass is that of one band with both spins which would hold as many carriers.", "Spin–orbit coupling splits a degenerate valence top, and can make the holes' density-of-states mass lighter.", "The moments are held in their order, which a real crystal may have lost at 300 K. Another order, even of nearly the same energy, can halve or double a heavy mass.", "Values are capped at 50 mₑ. A heavier mass is only rough, and the interpolation's noise can make it far too light.", "These masses can depend strongly on the U, and with the same U two codes differed by a quarter in one of our tests. Real carriers in such a crystal may hop as small polarons, which are left out.", "In reality an actinide's 5f bands are much changed by spin–orbit coupling and by correlation, which are left out, so the figures for any edge that is made of them are only a rough guide.", "The remaining notes are on the crystal's structure and ground state.", "The ground state's moments on uranium are the spins alone, without the orbital moments that spin–orbit coupling brings. The real moments on uranium, and their order, may be quite different, or they may vanish.", "In our tests on UO₂, CeO₂ and CeF₃, the gap in r²SCAN+U was about 1 to 3 eV too narrow (against the measured gaps in Chen and Kaltsoyannis, J. Phys. Chem. C 126, 11426, 2022; Lukens et al., Chemical Science, 2023; and Itoh et al., Journal of Luminescence, 2009).", "With spin–orbit coupling a gap in r²SCAN+U is usually too narrow, so it needn't be nearer the real one than the gap without.", "r²SCAN+U can choose the wrong magnetic order, or give one to a crystal that really has none."], "caution": "Some of these results are doubtful; see the notes after them.", "structure": {"cell": {"a": 7.113, "c": 12.998}, "sites": [["Li", "2c", "1/3", "2/3", 0.25], ["Ca", "2b", 0, 0, 0], ["U", "2d", "2/3", "1/3", 0.25], ["Br", "12i", 0.0167, 0.3484, 0.1257]], "relaxed_in": "r²SCAN+U (U = 1 eV on uranium)", "starting_structure": "a calculated one from the Alexandria database"}, "values": {"electron_mass_mₑ": 5.7, "electron_masses_by_direction_mₑ": {"in the ab plane": 6.3, "along c": 4.7}, "electron_density_of_states_mass_mₑ": 7.1, "effective_density_of_conduction_states_at_300_K_per_cm3": 4.7e+20, "conduction_bottom_at": "M", "distance_to_the_next_conduction_band_of_its_spin_eV": 0.0, "distance_to_the_conduction_bottom_of_the_other_spin_eV": 0.46, "hole_mass_mₑ": "over 50", "hole_masses_by_direction_mₑ": {"in the ab plane": "over 50", "along c": "over 50"}, "hole_density_of_states_mass_mₑ": 32, "effective_density_of_valence_states_at_300_K_per_cm3": 4.6e+21, "valence_top_at": "Γ", "distance_to_the_next_valence_band_of_its_spin_eV": 0.0, "distance_to_the_valence_top_of_the_other_spin_eV": 2.17}, "ground_state": {"method": "r²SCAN+U", "program": "dft", "energy_above_hull_meV_per_atom": 37, "magnetic_order": "ferromagnetic", "kind_of_order_is_decided_in_this_method": false}, "notes_on_the_results": {"notes": ["The valence band comes within 0.02 eV of its top at M too.", "Holes, whose edge lies at Γ: 210 mₑ in the ab plane and 250 along c, with a harmonic mean of 220. Their band comes within 0.02 eV of that edge at M, where the gap counts as direct. Their density-of-states mass, that of one band with both spins which would hold as many carriers as all their valleys do, is 32.5 mₑ. Two bands of one spin meet at the edge, to within 5 meV. The other spin's edge lies about 2.17 eV lower.", "The remaining notes are on the crystal's structure and ground state.", "The magnetic order is undecided, since the lowest states are too close to rank with confidence. The spins lie 7.1 Å or more apart and hardly couple, so they would be paramagnetic at all but the lowest temperatures.", "The gap depends on the order: in r²SCAN+U and on the same k-points, another state, with opposed spins and no net moment, has a gap that is 0.07 eV wider."], "on_the_method": {"known_error": "We have no test on magnets or on bands as narrow as its electrons' and holes', whose masses depend strongly on the functional and the U, and whose real carriers often hop as small polarons."}}, "run_times": {"this_property": ["r²SCAN+U single point with band energies, 4 runs (18 atoms, 75 k-points, spin-polarised): from 45 s (bands at 24 k-points) to 3.4 min (bands at 320 k-points) on 16 vCPUs, summing to 7.1 min.", "BoltzTraP2, band interpolation and Boltzmann transport (18 atoms, 19 bands, 92 irreducible k-points): 5 s on 4 vCPUs (Intel Xeon).", "Together these used 1.9 vCPU-hours."]}}